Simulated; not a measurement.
{"formula": "PtO2", "space_group": "P6_3mc", "property": "one free layer's structure and bands, and the energy to peel it off the crystal", "method": {"name": "r²SCAN+rVV10, with HSE06 for the gap that is marked so", "program": "dft", "known_error": "In our tests its exfoliation energies lay within the wide scatter of measurements for three crystals and 35% under the one measurement for a fourth, the gaps of 11 monolayers were on average a fifth narrower than tunnelling spectra give on a substrate (which itself narrows them), and the ionisation energies of three dichalcogenides were within 0.15 eV of the usual values on a substrate, so that with the narrow gaps their affinities came out 0.4 to 0.6 eV too large, while wide-gap BN's ionisation energy was 1.5 eV too small. Those tests were all without HSE06."}, "notes": ["The layer's other figures leave out spin–orbit coupling.", "The shortest contact between the crystal's layers is O–O.", "The layer was relaxed with about 14 Å of vacuum between its images, keeping its symmetry, and wasn't tested for distortions or unstable vibrations. Its cell is converged to about 0.3% by its stress, with any steps made between relaxations in fixed cells.", "The space group and the ground state are the bulk crystal's, as are the sizes of the errors in the later notes, though their warnings about the method hold for the layer too.", "The remaining notes are on the crystal's structure and ground state.", "In our tests on compounds of Rh, Ir, Pd, Pt or Au with oxygen or a halogen, the gap in r²SCAN+rVV10 was typically 30 to 50% narrower than HSE06's, which may itself be too wide."], "caution": "Some of these results are doubtful; see the notes after them.", "values": {"exfoliation_energy_meV_per_Å2": 28.6, "exfoliation_energy_meV_per_atom": 80, "layer_band_gap_eV": 2.13, "layer_gap_is_direct": false, "layer_least_direct_gap_eV": 2.61, "layer_valence_top_at": "a point 0.2 of the way from Γ to M", "layer_conduction_bottom_at": "a point 0.7 of the way from Γ to M", "layer_band_gap_hse06_eV": 3.47, "layer_band_gap_with_spin_orbit_eV": 2.14, "layer_ionisation_energy_eV": 7.29, "layer_electron_affinity_eV": 5.16, "layer_magnetic_order": "none", "layer_thickness_between_outermost_nuclei_Å": 1.89, "layer_strain_when_freed_percent": -0.4, "layer_spacing_in_the_crystal_Å": 4.12, "shortest_contact_between_layers_Å": 2.89}, "structure": {"free_layer": {"layer_group_in_its_standard_setting": "p-3m1", "cell": {"a": 3.107, "b": 3.107, "gamma": 120.0}, "columns": ["element", "x", "y", "height_Å"], "atoms": [["Pt", 0.0, 0.0, 0.0], ["O", 0.6667, 0.3333, -0.945], ["O", 0.3333, 0.6667, 0.945]], "relaxed_in": "r²SCAN+rVV10"}, "bulk_crystal": {"cell": {"a": 3.118, "c": 8.246}, "sites": [["Pt", "2b", "1/3", "2/3", 0], ["O", "2a", 0, 0, 0.1133], ["O", "2b", "1/3", "2/3", 0.387]], "relaxed_in": "r²SCAN+rVV10", "starting_structure": "a calculated one from the Materials Project"}}, "ground_state": {"method": "r²SCAN+rVV10", "program": "dft", "energy_above_hull_meV_per_atom": 73, "magnetic_order": "none"}, "notes_on_the_results": {"notes": ["Where the edges lie is less sure than the gap, since other valleys may come close.", "In HSE06, by the DFT code, at the same positions and without spin–orbit coupling, the layer's gap is 3.47 eV, indirect by 0.47 eV. The crystal's gap in HSE06 is 3.05 eV.", "In the DFT code's r²SCAN+rVV10, the layer's gap is 2.14 eV with spin–orbit coupling and 2.13 eV without.", "The remaining notes are on the crystal's structure and ground state.", "The crystal lies 73 meV per atom above another structure of this formula, a measured one (COD 1530633) in space group Pnnm."]}, "run_times": {"this_property": ["r²SCAN+rVV10 single point, 5 runs: from 5 s (3 atoms, 64 k-points, cell with vacuum) to 11 s (6 atoms, 256 k-points) on 4 vCPUs (AMD EPYC), summing to 35 s.", "r²SCAN+rVV10 relaxation in a fixed cell, 3 runs (3 atoms, 64 k-points, cell with vacuum, 4 steps): 6 to 10 s each on 4 vCPUs (AMD EPYC), summing to 25 s.", "r²SCAN+rVV10 single point with band energies, 6 runs (3 atoms, 64 k-points, cell with vacuum): from 7 s (bands at 43 k-points) to 11 s (bands at 73 k-points) on 4 vCPUs (AMD EPYC), summing to 52 s.", "HSE06 single point with band energies, 2 runs: 11 s (3 atoms, 144 k-points, bands at 4 k-points) and 25 s (6 atoms, 192 k-points, bands at 5 k-points) on 16 vCPUs.", "r²SCAN+rVV10+SOC single point with band energies (3 atoms, 98 k-points, bands at 13 k-points, cell with vacuum): 17 s on 4 vCPUs (AMD EPYC).", "Together these used 18 vCPU-minutes."]}}